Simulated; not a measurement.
{"series": "Ions by the loss of X from Rh(CO)4X, in the gas", "what_changes": "the ligand X", "about": "These values are gathered from the members' own records, and the series may have further members that aren't given here. A pair of members is compared in the methods that have both. The methods disagree on it if two put it in opposite orders, each by more than any stated margin, and it's otherwise too close to tell if one is within that margin. Signs are counted likewise. A percentage is null where the mean size is within the margin. Agreement between methods doesn't show that they're right.", "quantities": [{"quantity": "the threshold at 0 K of dissociative attachment, with the electron on what is lost, in eV", "methods_and_checks": ["A threshold is the least energy that an electron has to bring for the parts at rest, with no barrier or resonance calculated, and a negative one means that the step gives out energy. Single points in PySCF, in a triple-zeta basis with diffuse functions (quadruple zeta for CCSD(T)), on ωB97X-D3(BJ) structures, with a shared spin–orbit shift and, unless the value is vertical, zero-point energy. A member may never have been made. Each ion has the lowest form that any start reached. Other isomers weren't searched for, and may lie lower. Thresholds of attachment aren't checked against measurements."], "members": [{"member": "e⁻ + RhH(CO)4 → Rh(CO)4 + H⁻ (X = H)", "ωB97M-V": 2.14, "PBE0-D3(BJ)": 2.14, "r²SCAN-D4": 2.1, "B2GP-PLYP-D3(BJ)": 2.35}, {"member": "e⁻ + RhMe(CO)4 → Rh(CO)4 + CH3⁻ (X = Me)", "ωB97M-V": 1.99, "PBE0-D3(BJ)": 1.98, "r²SCAN-D4": 1.96, "B2GP-PLYP-D3(BJ)": 2.14}, {"member": "e⁻ + Rh(SiH3)(CO)4 → Rh(CO)4 + SiH3⁻ (X = SiH3, silyl)", "ωB97M-V": 1.3, "PBE0-D3(BJ)": 1.27, "r²SCAN-D4": 1.27, "B2GP-PLYP-D3(BJ)": 1.7}], "agreement": {"margin": 0.05, "all methods": {"on_each_member's_sign": {"agree": 3, "disagree": 0}, "on_each_pair's_order": {"agree": 3, "disagree": 0}}, "PBE0-D3(BJ) against ωB97M-V": {"on_each_member's_sign": {"agree": 3, "disagree": 0}, "on_each_pair's_order": {"agree": 3, "disagree": 0}, "mean_difference": -0.0133, "mean_absolute_difference_as_percent_of_the_mean_size": 0.7, "mean_absolute_difference_in_changes_between_members_as_percent_of_their_mean_size": 3.6}, "r²SCAN-D4 against ωB97M-V": {"on_each_member's_sign": {"agree": 3, "disagree": 0}, "on_each_pair's_order": {"agree": 3, "disagree": 0}, "mean_difference": -0.0333, "mean_absolute_difference_as_percent_of_the_mean_size": 1.8, "mean_absolute_difference_in_changes_between_members_as_percent_of_their_mean_size": 1.2}, "B2GP-PLYP-D3(BJ) against ωB97M-V": {"on_each_member's_sign": {"agree": 3, "disagree": 0}, "on_each_pair's_order": {"agree": 3, "disagree": 0}, "mean_difference": 0.253, "mean_absolute_difference_as_percent_of_the_mean_size": 14.0, "mean_absolute_difference_in_changes_between_members_as_percent_of_their_mean_size": 29.8}}}, {"quantity": "the threshold at 0 K of dissociative ionisation, in eV", "methods_and_checks": ["A threshold is the least energy that an electron has to bring for the parts at rest, with no barrier or resonance calculated, and a negative one means that the step gives out energy. Single points in PySCF, in a triple-zeta basis with diffuse functions (quadruple zeta for CCSD(T)), on ωB97X-D3(BJ) structures, with a shared spin–orbit shift and, unless the value is vertical, zero-point energy. A member may never have been made. Each ion has the lowest form that any start reached. Other isomers weren't searched for, and may lie lower. The check that follows covers only the members that are marked as within it. On 16 measured thresholds of dissociative ionisation (of halomethanes, three hydrides and three carbonyls), ωB97M-V is off by a mean of 0.25 eV (2.1%), which passes the limit of 3% that was set beforehand, as do its trends."], "members": [{"member": "e⁻ + RhH(CO)4 → Rh(CO)4⁺ + H + 2 e⁻ (X = H)", "ωB97M-V": 9.32, "PBE0-D3(BJ)": 9.43, "r²SCAN-D4": 9.77, "B2GP-PLYP-D3(BJ)": 9.62}, {"member": "e⁻ + RhMe(CO)4 → Rh(CO)4⁺ + CH3 + 2 e⁻ (X = Me)", "ωB97M-V": 8.45, "PBE0-D3(BJ)": 8.61, "r²SCAN-D4": 8.81, "B2GP-PLYP-D3(BJ)": 8.85}, {"member": "e⁻ + Rh(SiH3)(CO)4 → Rh(CO)4⁺ + SiH3 + 2 e⁻ (X = SiH3, silyl)", "ωB97M-V": 9.16, "PBE0-D3(BJ)": 9.29, "r²SCAN-D4": 9.52, "B2GP-PLYP-D3(BJ)": 9.7}], "agreement": {"margin": 0.05, "all methods": {"on_each_member's_sign": {"agree": 3, "disagree": 0}, "on_each_pair's_order": {"agree": 2, "disagree": 1}}, "PBE0-D3(BJ) against ωB97M-V": {"on_each_member's_sign": {"agree": 3, "disagree": 0}, "on_each_pair's_order": {"agree": 3, "disagree": 0}, "mean_difference": 0.133, "mean_absolute_difference_as_percent_of_the_mean_size": 1.5, "mean_absolute_difference_in_changes_between_members_as_percent_of_their_mean_size": 5.7}, "r²SCAN-D4 against ωB97M-V": {"on_each_member's_sign": {"agree": 3, "disagree": 0}, "on_each_pair's_order": {"agree": 3, "disagree": 0}, "mean_difference": 0.39, "mean_absolute_difference_as_percent_of_the_mean_size": 4.3, "mean_absolute_difference_in_changes_between_members_as_percent_of_their_mean_size": 10.3}, "B2GP-PLYP-D3(BJ) against ωB97M-V": {"on_each_member's_sign": {"agree": 3, "disagree": 0}, "on_each_pair's_order": {"agree": 2, "disagree": 1}, "mean_difference": 0.413, "mean_absolute_difference_as_percent_of_the_mean_size": 4.6, "mean_absolute_difference_in_changes_between_members_as_percent_of_their_mean_size": 27.6}}}, {"quantity": "the threshold at 0 K of dissociative attachment, with the electron on what remains, in eV", "methods_and_checks": ["A threshold is the least energy that an electron has to bring for the parts at rest, with no barrier or resonance calculated, and a negative one means that the step gives out energy. Single points in PySCF, in a triple-zeta basis with diffuse functions (quadruple zeta for CCSD(T)), on ωB97X-D3(BJ) structures, with a shared spin–orbit shift and, unless the value is vertical, zero-point energy. A member may never have been made. Each ion has the lowest form that any start reached. Other isomers weren't searched for, and may lie lower. Thresholds of attachment aren't checked against measurements."], "members": [{"member": "e⁻ + RhH(CO)4 → Rh(CO)4⁻ + H (X = H)", "note": "ωB97M-V lies 0.32 eV outside the other functionals' range for this value, so the main value is unsure. In smaller compounds of transition metals where it did so, CCSD(T) usually lay towards the others.", "ωB97M-V": 0.34, "PBE0-D3(BJ)": 0.02, "r²SCAN-D4": -0.13, "B2GP-PLYP-D3(BJ)": -0.33}, {"member": "e⁻ + RhMe(CO)4 → Rh(CO)4⁻ + CH3 (X = Me)", "ωB97M-V": -0.52, "PBE0-D3(BJ)": -0.79, "r²SCAN-D4": -1.08, "B2GP-PLYP-D3(BJ)": -1.1}, {"member": "e⁻ + Rh(SiH3)(CO)4 → Rh(CO)4⁻ + SiH3 (X = SiH3, silyl)", "note": "ωB97M-V lies 0.31 eV outside the other functionals' range for this value, so the main value is unsure. In smaller compounds of transition metals where it did so, CCSD(T) usually lay towards the others.", "ωB97M-V": 0.19, "PBE0-D3(BJ)": -0.11, "r²SCAN-D4": -0.37, "B2GP-PLYP-D3(BJ)": -0.25}], "agreement": {"margin": 0.05, "all methods": {"on_each_member's_sign": {"agree": 1, "disagree": 2}, "on_each_pair's_order": {"agree": 2, "disagree": 1}}, "PBE0-D3(BJ) against ωB97M-V": {"on_each_member's_sign": {"agree": 1, "disagree": 1, "too_close_to_tell": 1}, "on_each_pair's_order": {"agree": 3, "disagree": 0}, "mean_difference": -0.297, "mean_absolute_difference_as_percent_of_the_mean_size": 84.8, "mean_absolute_difference_in_changes_between_members_as_percent_of_their_mean_size": 5.8}, "r²SCAN-D4 against ωB97M-V": {"on_each_member's_sign": {"agree": 1, "disagree": 2}, "on_each_pair's_order": {"agree": 3, "disagree": 0}, "mean_difference": -0.53, "mean_absolute_difference_as_percent_of_the_mean_size": 151.4, "mean_absolute_difference_in_changes_between_members_as_percent_of_their_mean_size": 10.5}, "B2GP-PLYP-D3(BJ) against ωB97M-V": {"on_each_member's_sign": {"agree": 1, "disagree": 2}, "on_each_pair's_order": {"agree": 2, "disagree": 1}, "mean_difference": -0.563, "mean_absolute_difference_as_percent_of_the_mean_size": 161.0, "mean_absolute_difference_in_changes_between_members_as_percent_of_their_mean_size": 26.7}}}]}